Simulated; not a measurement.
{"formula": "Ba2La2NiW2O12", "space_group": "R-3m", "property": "lattice thermal conductivity", "of": {"temperature_K": 300}, "method": {"name": "harmonic phonons by finite displacements in r²SCAN+U", "program": "Our DFT code for the forces and phonopy 4.13 for the interpolation, with our own scripts for the force constants and sums", "known_error": "In our tests of r²SCAN, 11 of 136 crystals with a measured structure had an imaginary mode, and in 7 crystals whose lowest mode was at 20i to 73i cm⁻¹, VASP's lay within 9 cm⁻¹ of it."}, "notes": ["The values leave out spin–orbit coupling.", "The remaining notes are on the crystal's structure and ground state.", "In our tests on oxides of divalent Mn or Ni, the gap in r²SCAN with a U was mostly too narrow, by up to 1.8 eV.", "r²SCAN+U can choose the wrong magnetic order, or give one to a crystal that really has none."], "caution": "Some of these results are doubtful; see the notes after them.", "values": {"conductivity_W_per_m_K": null}, "structure": {"cell": {"a": 5.651, "c": 27.442}, "sites": [["Ba", "6c", 0, 0, 0.1329], ["La", "6c", 0, 0, 0.2939], ["Ni", "3a", 0, 0, 0], ["W", "6c", 0, 0, 0.4188], ["O", "18h", 0.1554, 0.8446, 0.6282], ["O", "18h", 0.1677, 0.8323, 0.2157]], "relaxed_in": "r²SCAN+U (U = 2.4 eV on Ni and 3 eV on W)", "starting_structure": "a calculated one from the Materials Project"}, "ground_state": {"method": "r²SCAN+U", "program": "our DFT code", "energy_above_hull_meV_per_atom": 20, "magnetic_order": "ferromagnetic", "kind_of_order_is_decided_in_this_method": false}, "notes_on_the_results": {"notes": ["No conductivity was calculated, since the Boltzmann equation needs every phonon to be real.", "There are imaginary modes at 4 of the 4 wavevectors that were calculated. The lowest calculated mode is 173i cm⁻¹ at Γ. It has 100% of its kinetic energy on O, and moves the atoms mostly perpendicular to c. O moves furthest. So the crystal would distort at 0 K, unless zero-point motion prevents it. Heat can make such a structure stable, which harmonic phonons can't show.", "The remaining notes are on the crystal's structure and ground state.", "The magnetic order is undecided, since the lowest states are too close to rank with confidence."]}, "run_times": {"this_property": ["Our DFT code, r²SCAN+U single point (19 atoms, 128 k-points, spin-polarised): 58 s on 4 vCPUs (AMD EPYC).", "Our DFT code, r²SCAN+U single point, 60 runs (spin-polarised): from 33 s (19 atoms, 128 k-points) to 2.5 min (38 atoms, 64 k-points) on 16 vCPUs (AMD EPYC), summing to 94 min.", "Our DFT code, PBEsol+U single point, 2 runs (19 atoms, spin-polarised): 7 s (32 k-points) and 20 s (196 k-points) on 4 vCPUs.", "Our DFT code, PBEsol+U relaxation (19 atoms, 32 k-points, spin-polarised, 8 steps): 17 s on 4 vCPUs (Intel Xeon 6975P-C).", "Our DFT code, PBEsol+U single point with band energies, 2 runs (19 atoms, 196 k-points, spin-polarised): 53 s (bands at 48 k-points) and 74 s (bands at 20 k-points) on 4 vCPUs.", "Our DFT code, PBEsol+U DFPT permittivity and Born charges with their ground state (19 atoms, 32 k-points, 144-point k-mesh for the field's response in a reduced basis, spin-polarised): 1.7 min on 16 vCPUs (AMD EPYC).", "phonopy, phonon spectrum and thermal properties from given force constants (19 atoms): 7 s on 4 vCPUs (AMD EPYC).", "phonopy, phonon density of states from given force constants (19 atoms): 3 s on 4 vCPUs (AMD EPYC).", "Together these used 26 vCPU-hours."]}}